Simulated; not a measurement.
{"formula": "CdS", "space_group": "F-43m", "property": "the elastic constants, and the bulk, shear and Young's moduli", "method": {"name": "small strains, starting from the crystal as relaxed in r²SCAN", "program": "VASP 6.6.1", "run_in": "r²SCAN", "as_run": ["VASP strained the relaxed crystal, in r²SCAN."], "in_general": "The cell is strained slightly along each independent direction, its atoms are relaxed, and the elastic constants are read from the stresses, in the ground state's own method and magnetic order. The moduli are Hill's means for a dense polycrystal at 0 K. They say how a perfect crystal gives at first, and nothing of when it yields or breaks. Our DFT code, VASP or ABINIT gives the forces and stresses, and our own scripts fit the constants to them. Outside our DFT code they also relax the atoms, and they correct VASP's stress for its cutoff."}, "notes": ["VASP strained the relaxed crystal, in r²SCAN."], "values": {"bulk_modulus_in_GPa": 60, "shear_modulus_in_GPa": 18, "Young's_modulus_in_GPa": 48}, "structure": {"cell": {"a": 5.875}, "sites": [["Cd", "4a", 0, 0, 0], ["S", "4c", 0.25, 0.25, 0.25]], "relaxed_in": "r²SCAN", "starting_structure": "a measured one from the Crystallography Open Database"}, "notes_on_the_results": {"notes": ["Elastic constants in GPa (atoms relaxed under strains of about 1%): C₁₁ = 72.8, C₁₂ = 54.2, C₄₄ = 26.7.", "A polycrystal, by Hill's mean: bulk modulus 60.4 GPa, shear modulus 17.5 GPa, Young's modulus 47.9 GPa, Poisson's ratio 0.37."]}, "run_times": {"this_calculation": ["The learned potential PET-OMat, finite-difference Hessian to precondition DFT's relaxation, 2 runs (2 atoms): 8 s each on 4 vCPUs (AMD EPYC).", "VASP, r²SCAN relaxation in a fixed cell for the elastic constants, 2 runs (2 atoms, 7×7×7 k-mesh, 2 steps): 43 to 44 s each on 4 vCPUs (AMD EPYC).", "Together these used 6.9 vCPU-minutes."]}}